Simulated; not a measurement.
{"film": "hydrogenated amorphous silicon carbonitride (SiCN:H) with 39% H", "guest": "Ga", "charge": "0", "method": "Plane-wave PAW DFT in our DFT code, at Γ, in fixed periodic cells with one added atom of the guest. Many starts were proposed by a learned potential, and r²SCAN found every structure here, with a cutoff of 330 eV, coarse grids and a held total spin. Energies are single points at those structures, with a free spin and the program's search for lower electronic states, in r²SCAN, r²SCAN+rVV10 and PBEsol at 570 eV, and in HSE06 and DD-PBE0 at 510 eV. (The cutoffs are smooth, and the program's warnings quote their upper ends, 10% higher.) Another method may prefer another site, spin or path than r²SCAN's. DD-PBE0 is PBE0 with 1/ε∞ of exact exchange, here 0.3. A full shell with a wide gap was tested for a magnetic state only in r²SCAN. There is no spin–orbit coupling, and no thermal or zero-point term. A cell's highest filled and lowest empty Kohn–Sham levels are given where they lie at the guest, shifted for its images, which can put them outside the gap.", "cells": "The film is modelled by 5 periodic cells, with no surface, which were chosen from 12 for a low energy and a wide gap. Each was built from chosen groups, with no dangling bond, by Wooten, Winer and Weaire's bond switching on our own rough springs, at a chosen 1.9 g/cm³, so its chemistry is assumed, and a deposited film has more defects. The learned potential PET-MAD-S 1.6 then relaxed each, with or without a brief anneal, and kept whichever of 50 or more local disturbances lowered it, and r²SCAN+rVV10 relaxed it to zero stress. This record uses 4 of them.", "check_against_measurements": "This film and charge haven't been checked. In the method's main check, which it missed, singly charged ions' barriers in SiO₂ and As₂Se₃ were about a quarter too low. Six looser comparisons were from 56% too low to 31% too high, and four disputed or doubtful measurements were missed by factors of 2 to 9.", "known_errors": "Cells' barriers scatter by a median 21% of their mean. A missed chain leaves a barrier too high, and a missed site too low. Searched twice as hard from another seed, 11 barriers under 2.8 eV moved by a mean of 7% (37% at worst). Higher ones are usually too high: 11 moved by a mean of 12% (39% at worst), mostly downwards. The RPA, at r²SCAN's structures, differed from 113 full shells' barriers by a mean of 4%, and VASP's r²SCAN from 14 barriers by 1%. In cells four times as large, 9 barriers at charge +1 moved by a mean of 1.4%, and 3 other saddles weren't found again. Real films have rarer and deeper traps, and other defects, than a few small cells do.", "film_alone": {"atoms_in_a_cell": {"Si": 36, "N": 22, "C": 28, "H": 54}, "density_g_per_cm3": 1.89, "r²SCAN_permittivity_at_Γ_as_a_median_of_three_cells": {"static": 4.92, "optical": 3.31}, "gap_at_Γ_eV": {"r²SCAN": 4.04, "r²SCAN+rVV10": 3.95, "PBEsol": 3.52, "HSE06": 4.76, "DD-PBE0": 5.89}}, "definitions": "A cell's barrier is the highest top on the lowest chain of hops found that takes the guest from its lowest site to a site at least 10 Å away, and counts from the lowest site. The search, in r²SCAN, pulled the guest from the low sites in many directions, ran elastic bands between some of them, converged the saddles that mattered, and relaxed to both sides of each. The other methods were run only at the first site and r²SCAN's one or two highest tops, so they can miss their own highest. It's that atom's own barrier, with no field and no other defect. The charge is the whole cell's, and the barrier has no correction for its images. The film's strain energy is that of its atoms as they stand, with the guest taken away, over the untouched film. Its lasting change compares the last site with the first, each emptied and relaxed. Two of the film's atoms count as bonded up to 0.33 Å over their covalent radii's sum, unless both are Si, Ge, B or P and they share two or more N, O or C neighbours. A bond is listed as broken or made only if their distance also changes by over 0.5 Å, and a metal's contacts with metals, Si or Ge aren't listed.", "this_charge's_mean_energy_over_the_stablest_at_mid-gap_eV": {"r²SCAN": 0.0, "HSE06": 0.33}, "mean_barrier_eV": {"r²SCAN": 1.76, "r²SCAN+rVV10": 1.74, "PBEsol": 1.5, "HSE06": 1.76, "DD-PBE0": 1.82}, "methods_spread_percent_of_r²SCAN's": 18, "methods_agree_on_the_cells'_order": true, "rates": {"about": "log₁₀ of the rate a second of such a move, from each method's mean barrier, with an assumed prefactor of 10¹³ a second, no field, and the film and the charge unchanged. An error of 0.2 eV is 1.5 powers of ten at 400 °C.", "100 °C": {"r²SCAN": -10.8, "r²SCAN+rVV10": -10.5, "PBEsol": -7.3, "HSE06": -10.8, "DD-PBE0": -11.6, "r²SCAN's_slowest_and_fastest_cells": [-17.3, -7.1]}, "400 °C": {"r²SCAN": -0.2, "r²SCAN+rVV10": 0.0, "PBEsol": 1.8, "HSE06": -0.2, "DD-PBE0": -0.6, "r²SCAN's_slowest_and_fastest_cells": [-3.8, 1.9]}}, "by_cell": {"cell 1": {"search": "6 paths that a learned potential proposed, 109 pulls (4 of them drawing together atoms of the film that had lost a bond) and 17 bands met 70 sites and 15 converged saddles, in 7,879 force calls, of which the last 3,951 gained little or nothing.", "barrier_eV": {"r²SCAN": 1.6, "r²SCAN+rVV10": 1.59, "PBEsol": 1.29, "HSE06": 1.6, "DD-PBE0": 1.66}, "r²SCAN": {"lowest_site": {"film's_bonds_changed": {"broken": {"N–H": 1}}, "neighbours_Å": "H 1.57, N 1.92, N 2.22", "guest's_Bader_charge_e": 0.97, "cell's_moment_μB": 1.0, "guest's_Hirshfeld_moment_μB": 0.56, "highest_filled_level": {"over_the_film's_valence_edge_eV": 1.09, "share_on_the_guest": 0.44}, "lowest_empty_level": {"over_the_film's_valence_edge_eV": 2.77, "share_on_the_guest": 0.43}, "film's_strain_energy_eV": 4.98, "atoms_within_3.6_Å_of_the_guest_xyz": "H 0.15 0.06 1.56; N -0.89 -1.56 -0.68; N 2.06 -0.81 -0.20; H 2.61 0.03 -0.02; H -2.19 -1.00 1.87; Si -0.01 -3.03 -0.51; H -1.08 2.74 -1.07; N 1.51 0.07 -2.78; Si 2.17 -1.31 -1.90; H 1.01 2.87 0.92; H -2.26 0.75 2.11; Si -1.87 -1.57 -2.08; Si 2.37 -2.05 1.02; H -1.14 1.24 -2.90; C -2.28 -0.21 2.62; C 0.91 -3.18 1.11; H -2.67 -0.34 -2.23"}, "highest_top": {"distance_from_the_lowest_site_Å": 0.3, "film's_bonds_changed_since_then": "none", "neighbours_Å": "H 1.79, N 2.38", "guest's_Bader_charge_e": 0.56, "cell's_moment_μB": 1.0, "guest's_Hirshfeld_moment_μB": 0.26, "highest_filled_level": {"over_the_film's_valence_edge_eV": 1.54, "share_on_the_guest": 0.2}, "film's_strain_energy_eV": 2.82, "atoms_within_3.6_Å_of_the_guest_xyz": "H -0.93 -1.33 0.74; N -0.86 -1.88 -0.66; N 2.10 -1.11 -0.12; H 2.67 -0.29 0.06; H -1.06 2.48 -1.02; H 1.03 2.63 1.00; H -2.20 0.27 2.04; N 1.48 -0.22 -2.70; H -1.16 0.95 -2.84; Si 2.16 -1.59 -1.82; Si -1.89 -1.88 -2.04; Si 0.01 -3.34 -0.48; H -2.69 -0.65 -2.15; Si 2.37 -2.36 1.09"}, "hops": [{"top_eV": 1.6, "neighbours_at_the_top_Å": "H 1.79, N 2.38", "next_site_eV": 0.63, "neighbours_there_Å": "N 2.34, N 2.51", "guest_moves_Å": 0.4, "film's_largest_move_Å": 2.8}, {"top_eV": 0.98, "neighbours_at_the_top_Å": "none (the nearest is H at 2.22)", "next_site_eV": 0.74, "neighbours_there_Å": "none (the nearest is H at 2.20)", "guest_moves_Å": 1.8, "film's_largest_move_Å": 1.6, "lesser_sites_passed": 1}, {"top_eV": 0.94, "neighbours_at_the_top_Å": "none (the nearest is H at 2.21)", "next_site_eV": 0.56, "neighbours_there_Å": "none (the nearest is H at 2.19)", "guest_moves_Å": 2.4, "film's_largest_move_Å": 1.1}, {"top_eV": 0.75, "neighbours_at_the_top_Å": "none (the nearest is H at 2.56)", "next_site_eV": 0.4, "neighbours_there_Å": "H 2.13, N 2.35", "guest_moves_Å": 6.5, "film's_largest_move_Å": 1.2, "lesser_sites_passed": 4}, {"top_eV": 0.7, "top_is": "a site with next to no barrier beside it", "neighbours_at_the_top_Å": "none (the nearest is H at 2.28)", "next_site_eV": 0.7, "neighbours_there_Å": "none (the nearest is H at 2.28)", "guest_moves_Å": 2.6, "film's_largest_move_Å": 1.3, "lesser_sites_passed": 1}], "film's_bonds_changed_at_the_end": {"made": {"N–H": 1}}, "lasting_change_in_the_film_eV": 0.0}}, "cell 2": {"search": "135 pulls and 21 bands met 57 sites and 9 converged saddles, in 7,274 force calls, of which the last 4,123 gained little or nothing.", "barrier_eV": {"r²SCAN": 1.69, "r²SCAN+rVV10": 1.68, "PBEsol": 1.42, "HSE06": 1.7, "DD-PBE0": 1.76}, "r²SCAN": {"lowest_site": {"film's_bonds_changed": {"broken": {"N–H": 1}}, "neighbours_Å": "H 1.58, N 1.90, N 2.25", "guest's_Bader_charge_e": 0.96, "cell's_moment_μB": 1.0, "guest's_Hirshfeld_moment_μB": 0.52, "highest_filled_level": {"over_the_film's_valence_edge_eV": 1.44, "share_on_the_guest": 0.41}, "lowest_empty_level": {"over_the_film's_valence_edge_eV": 3.18, "share_on_the_guest": 0.39}, "film's_strain_energy_eV": 5.19, "atoms_within_3.6_Å_of_the_guest_xyz": "H -1.24 -0.65 -0.74; N -0.15 1.88 0.23; N -0.12 -0.51 2.19; H -1.07 -0.84 2.35; H -2.61 0.79 0.28; H 2.46 -1.17 0.35; H -0.13 -2.78 0.19; H 2.44 1.09 -0.84; Si 0.95 -1.92 2.18; Si -0.84 2.88 -0.93; C 2.51 -1.26 1.43; Si 0.88 2.77 1.30; H -2.86 -0.63 1.27; C -0.23 -2.97 1.26; H -1.22 -2.60 1.55; N 1.56 1.56 2.40; C -3.13 0.42 1.15; Si 0.21 0.80 3.28"}, "highest_top": {"distance_from_the_lowest_site_Å": 0.6, "film's_bonds_changed_since_then": "none", "neighbours_Å": "H 1.74", "guest's_Bader_charge_e": 0.54, "cell's_moment_μB": 1.0, "guest's_Hirshfeld_moment_μB": 0.29, "film's_strain_energy_eV": 2.48, "atoms_within_3.6_Å_of_the_guest_xyz": "H 1.30 1.15 -0.12; N 0.33 2.15 0.46; H -2.17 1.12 0.53; N 0.29 -0.28 2.53; H 0.44 -2.56 0.42; H 2.72 -0.74 0.55; H -2.42 -0.33 1.51; H -0.64 -0.62 2.76; H -0.74 -2.32 1.68; C 0.26 -2.71 1.49; C -2.68 0.72 1.40; Si 1.39 -1.63 2.44; Si -0.36 3.18 -0.70; H 3.04 1.33 -0.65; C 2.89 -0.91 1.62"}, "hops": [{"top_eV": 0.93, "neighbours_at_the_top_Å": "H 1.51, N 1.85, N 2.07", "next_site_eV": 0.11, "neighbours_there_Å": "H 1.58, N 1.90, N 2.23", "guest_moves_Å": 0.3, "film's_largest_move_Å": 2.1}, {"top_eV": 1.69, "neighbours_at_the_top_Å": "H 1.74", "next_site_eV": 0.41, "neighbours_there_Å": "none (the nearest is H at 2.39)", "guest_moves_Å": 4.7, "film's_largest_move_Å": 2.4, "lesser_sites_passed": 1}, {"top_eV": 0.72, "top_is": "the highest point of a pull or a band, as no saddle converged", "neighbours_at_the_top_Å": "none (the nearest is H at 2.47)", "next_site_eV": 0.33, "neighbours_there_Å": "N 2.43", "guest_moves_Å": 5.1, "film's_largest_move_Å": 0.9, "lesser_sites_passed": 2}, {"top_eV": 1.51, "neighbours_at_the_top_Å": "none (the nearest is H at 2.20)", "next_site_eV": 0.58, "neighbours_there_Å": "none (the nearest is H at 2.67)", "guest_moves_Å": 5.7, "film's_largest_move_Å": 0.9}], "film's_bonds_changed_at_the_end": {"made": {"N–H": 1}}, "lasting_change_in_the_film_eV": 0.0}}, "cell 3": {"search": "4 paths that a learned potential proposed, 120 pulls (4 of them drawing together atoms of the film that had lost a bond) and 26 bands met 64 sites and 14 converged saddles, in 7,934 force calls, of which the last 4,030 gained little or nothing.", "barrier_eV": {"r²SCAN": 1.49, "r²SCAN+rVV10": 1.48, "PBEsol": 1.23, "HSE06": 1.46, "DD-PBE0": 1.52}, "r²SCAN": {"lowest_site": {"film's_bonds_changed": {"broken": {"N–H": 1}}, "neighbours_Å": "H 1.58, N 1.92", "guest's_Bader_charge_e": 0.95, "cell's_moment_μB": 1.0, "guest's_Hirshfeld_moment_μB": 0.55, "highest_filled_level": {"over_the_film's_valence_edge_eV": 0.96, "share_on_the_guest": 0.43}, "lowest_empty_level": {"over_the_film's_valence_edge_eV": 2.72, "share_on_the_guest": 0.43}, "film's_strain_energy_eV": 4.95, "atoms_within_3.6_Å_of_the_guest_xyz": "H -0.87 -0.66 -1.13; N -0.37 -0.67 1.76; H 2.15 1.55 0.69; N 2.29 -1.01 -1.26; H -0.60 -2.82 0.40; H 0.53 2.82 -0.84; Si -0.49 -2.38 1.82; H 2.60 -0.46 1.55; H -3.02 -0.09 0.69; H 0.39 2.34 2.16; H -0.33 2.26 -2.26; Si -0.34 0.20 3.25; Si 2.31 -0.07 -2.72; C 0.01 3.15 -1.73"}, "highest_top": {"distance_from_the_lowest_site_Å": 0.6, "film's_bonds_changed_since_then": "none", "neighbours_Å": "H 1.74", "guest's_Bader_charge_e": 0.6, "cell's_moment_μB": 1.0, "guest's_Hirshfeld_moment_μB": 0.26, "film's_strain_energy_eV": 2.83, "atoms_within_3.6_Å_of_the_guest_xyz": "H 0.95 0.25 1.44; N -0.24 -0.41 2.33; H -0.16 -2.39 0.78; N 2.65 -0.83 -0.86; H -2.72 0.15 1.17; H 0.00 2.46 -1.80; Si -0.17 -2.11 2.26; H 2.43 1.73 1.09; H 0.87 3.03 -0.39; H -0.17 -2.14 -2.41; H -2.89 -0.73 -1.64; Si 2.66 0.12 -2.29; H 2.96 -0.24 1.97"}, "hops": [{"top_eV": 0.36, "neighbours_at_the_top_Å": "H 1.60, N 1.91", "next_site_eV": 0.15, "neighbours_there_Å": "H 1.58, N 1.87", "guest_moves_Å": 0.8, "film's_largest_move_Å": 2.9}, {"top_eV": 1.49, "neighbours_at_the_top_Å": "H 1.74", "next_site_eV": 0.44, "neighbours_there_Å": "N 2.50", "guest_moves_Å": 3.4, "film's_largest_move_Å": 2.1, "lesser_sites_passed": 4}, {"top_eV": 1.1, "neighbours_at_the_top_Å": "H 2.07", "next_site_eV": -0.01, "neighbours_there_Å": "C 2.02, Si 2.39", "guest_moves_Å": 10.0, "film's_largest_move_Å": 1.8, "lesser_sites_passed": 4}, {"top_eV": 0.81, "neighbours_at_the_top_Å": "none (the nearest is H at 2.40)", "next_site_eV": 0.44, "neighbours_there_Å": "N 2.50", "guest_moves_Å": 3.1, "film's_largest_move_Å": 1.8}, {"top_eV": 0.73, "top_is": "a site with next to no barrier beside it", "neighbours_at_the_top_Å": "none (the nearest is H at 2.17)", "next_site_eV": 0.73, "neighbours_there_Å": "none (the nearest is H at 2.17)", "guest_moves_Å": 3.1, "film's_largest_move_Å": 0.4, "lesser_sites_passed": 1}], "film's_bonds_changed_at_the_end": {"made": {"N–H": 1}}, "lasting_change_in_the_film_eV": 0.0}}, "cell 4": {"search": "121 pulls and 6 bands met 66 sites and 19 converged saddles, in 6,394 force calls, of which the last 3,727 gained little or nothing.", "barrier_eV": {"r²SCAN": 2.25, "r²SCAN+rVV10": 2.21, "PBEsol": 2.07, "HSE06": 2.29, "DD-PBE0": 2.35}, "r²SCAN": {"lowest_site": {"film's_bonds_changed": {"broken": {"Si–C": 1}}, "neighbours_Å": "C 2.08, Si 2.39", "guest's_Bader_charge_e": 0.47, "cell's_moment_μB": 1.0, "guest's_Hirshfeld_moment_μB": 0.5, "highest_filled_level": {"over_the_film's_valence_edge_eV": 0.96, "share_on_the_guest": 0.4}, "lowest_empty_level": {"over_the_film's_valence_edge_eV": 2.34, "share_on_the_guest": 0.41}, "film's_strain_energy_eV": 1.34, "atoms_within_3.6_Å_of_the_guest_xyz": "C 1.49 0.83 -1.19; H 1.03 -1.18 1.79; Si -1.10 1.96 0.79; Si 2.68 -0.05 -0.06; H -2.35 0.87 -1.03; C 2.03 -0.75 1.71; H 0.74 -2.80 -0.77; C -2.70 1.32 -0.08; Si 1.35 2.70 -1.00; H -0.78 0.46 -3.24; C -0.13 3.41 -0.06; H 0.07 -2.52 -2.36; H -1.42 2.27 2.22; Si 1.66 0.61 -3.07"}, "highest_top": {"distance_from_the_lowest_site_Å": 4.2, "film's_bonds_changed_since_then": "none", "neighbours_Å": "none (the nearest is H at 2.15)", "guest's_Bader_charge_e": 0.73, "cell's_moment_μB": 1.0, "film's_strain_energy_eV": 1.8, "atoms_within_3.6_Å_of_the_guest_xyz": "H -1.72 -0.33 1.25; H 1.05 0.59 2.01; H -0.77 2.14 0.78; H -0.09 -2.04 1.37; H 2.48 0.24 -0.39; H -1.83 1.28 -1.38; H -0.57 -2.43 -1.47; H 0.27 1.74 -2.31; C -2.15 -0.17 2.24; N -0.95 -1.92 -2.25; N -2.67 -1.58 -0.14; C 0.57 1.05 2.89; Si -2.46 -1.15 -1.79; C -2.50 0.70 -2.02; H 0.66 3.32 -0.19; Si -0.53 2.49 2.24; C 3.18 0.81 -1.03; H -3.32 -0.89 0.24; N 1.60 3.09 0.13"}, "hops": [{"top_eV": 2.22, "neighbours_at_the_top_Å": "H 2.00, N 2.34", "next_site_eV": 2.05, "neighbours_there_Å": "H 1.96, N 2.38", "guest_moves_Å": 4.1, "film's_largest_move_Å": 1.8, "lesser_sites_passed": 1}, {"top_eV": 2.25, "neighbours_at_the_top_Å": "none (the nearest is H at 2.15)", "next_site_eV": 1.89, "neighbours_there_Å": "N 2.19", "guest_moves_Å": 3.8, "film's_largest_move_Å": 1.8, "lesser_sites_passed": 3}, {"top_eV": 2.2, "neighbours_at_the_top_Å": "H 2.07", "next_site_eV": 0.87, "neighbours_there_Å": "N 2.20, C 2.29, Si 2.37, Si 2.54", "guest_moves_Å": 4.6, "film's_largest_move_Å": 0.5}, {"top_eV": 1.14, "neighbours_at_the_top_Å": "H 2.10, Si 2.39", "next_site_eV": 0.0, "neighbours_there_Å": "C 2.08, Si 2.39", "guest_moves_Å": 2.3, "film's_largest_move_Å": 0.7}], "film's_bonds_changed_at_the_end": "none", "lasting_change_in_the_film_eV": 0.0}}}, "doubts": ["Some of these results are doubtful; see the notes after them."], "notes_on_the_results": {"doubts": ["In the single step over the highest top in cell 1, one of the film's atoms moves 2.8 Å, and the guest only 0.4 Å. That may be what frees the guest, or a lower chain may avoid it.", "At the highest top in cell 4, in r²SCAN, r²SCAN+rVV10, PBEsol, HSE06 and DD-PBE0, much of the spin lies in the film, away from the guest."]}, "run_times": ["further relaxations at one charge, in r²SCAN at the searches' cutoff, in our DFT code, 4 runs (141 atoms): 104 to 141 s each on one H200.", "a stretch of the search for hops, in r²SCAN at the searches' cutoff, in our DFT code, 6 runs (141 atoms): 675 to 1,519 s each on one H200.", "searches for saddles and their ends with a learned potential, and not DFT, 4 runs (141 atoms): 357 to 411 s each on one shared H100.", "saddles from proposed paths, in r²SCAN at the searches' cutoff, in our DFT code, 2 runs (141 atoms): 145 to 166 s each on one H200.", "bands that could complete a lower chain, in r²SCAN at the searches' cutoff, in our DFT code, 3 runs (141 atoms): 85 to 105 s each on one H100.", "single points in r²SCAN, with the search for lower states, in our DFT code, 13 runs (140 to 141 atoms): 95 to 507 s each on 8 vCPUs (AMD EPYC, Intel Xeon).", "single points in r²SCAN, then r²SCAN+rVV10, then PBEsol, with the search for lower states, in our DFT code, 10 runs (141 atoms): 198 to 575 s each on 8 vCPUs (AMD EPYC, Intel Xeon).", "single points in HSE06, then DD-PBE0, with the search for lower states, in our DFT code, 10 runs (141 atoms): 21 to 47 s each on one H200.", "relaxations of the film with the guest taken out, in r²SCAN at the searches' cutoff, in our DFT code, 4 runs (140 atoms): 274 to 806 s each on 4 vCPUs (AMD EPYC, Intel Xeon)."]}